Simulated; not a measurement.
{"formula": "Ba2NdCu2NbO8", "space_group": "P4/mmm", "property": "band gap", "method": {"name": "HSE06, without phonons or spin–orbit coupling", "program": "our DFT code", "known_error": "In our tests on nine magnetic oxides of copper, HSE06's gap was always wider than the measured one, by 1.4 eV on average."}, "notes": ["Whether the gap is direct is judged in the zone of the magnetic cell, which is twice as large as the crystal's primitive cell and folds its bands.", "Real 4f levels can lie within the gap, and absorb light below it.", "The remaining notes are on the crystal's structure and ground state.", "Nd is calculated as trivalent, with its 4f electrons held in the core, so their moment and levels are left out. Its PAW file is pslibrary's, regenerated with an added f projector that was set by agreement with VASP.", "r²SCAN can choose the wrong magnetic order, or give one to a crystal that really has none."], "structure": {"cell": {"a": 3.962, "c": 11.982}, "sites": [["Ba", "2g", 0, 0, 0.3049], ["Nd", "1a", 0, 0, 0], ["Cu", "2h", 0.5, 0.5, 0.1406], ["Nb", "1d", 0.5, 0.5, 0.5], ["O", "2e", 0, 0.5, 0.5], ["O", "2h", 0.5, 0.5, 0.3363], ["O", "4i", 0, 0.5, 0.1268]], "relaxed_in": "r²SCAN", "starting_structure": "a calculated one from the Materials Project"}, "values": {"band_gap_eV": 2.3, "gap_type": "indirect", "least_direct_gap_eV": 2.8, "sizes_of_the_largest_moments_within_atomic_spheres_μB": {"Cu": 0.68}}, "measured": ["Measured on NdBa2Cu2NbO8 (phase not stated): ordered moment 0.5 μB (powder, for Cu, approximate, neutron diffraction)."], "ground_state": {"method": "r²SCAN", "program": "our DFT code", "energy_above_hull_meV_per_atom": 0, "band_gap_eV": 0.5, "magnetic_order_without_4f_moments": "antiferromagnetic"}, "run_times": {"this_property": ["Our DFT code, HSE06 single point with band energies (28 atoms, 18 k-points, bands at 6 k-points, spin-polarised): 7.1 min on 16 vCPUs (AMD EPYC)."]}}